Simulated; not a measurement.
{"film": "amorphous Ga–Zn oxide (Ga:Zn = 2:1)", "defect": "one H in an oxygen vacancy", "method": "Plane-wave PAW DFT in VASP 6.6.1, with the potentials In_d, Ga_d_GW, Zn, O and H, at 450 eV, in a periodic amorphous cell of about 72 metal atoms, made self-consistent at the one k-point (¼, ¼, ¼). Each run begins with a rough one in PBEsol, which in a charged cell gives a BRMIX warning, as it starts from neutral atoms. Every run is a single point at a structure that r²SCAN relaxed in our DFT code, in a cell that a learned potential had quenched. A defect's structure is a minimum from a search about one site. It needn't be the lowest there, nor its charge the stable one. The cell has one defect for about 100 O, and a uniform background cancels any charge. Its O are matched to the perfect film's by the least movement, which also names any vacant site, and a distance from the defect is from the nearest of that site and its H. r²SCAN and LAK are meta-GGAs, and HSE06 is a screened hybrid. A shift is a core electron's binding energy, as XPS sees it, less its element's mean in the perfect cell. An initial-state shift has no hole, and is that of the depth of r²SCAN's 1s level, for the metals too. A shift with the hole comes from the cost in total energy of taking an electron from one atom's O 1s, In 3d, Ga 2p or Zn 2p shell and out of the cell, while the valence electrons relax, without spin, and the atoms and the other core electrons are held. That cost less the 1s level's depth is set against its mean over eight O, or two atoms of that metal, drawn at random from the perfect cell, and the difference is added to the initial-state shift. A defect's cell is aligned with the perfect one on the levels of the half of the atoms that lie furthest from the defect. The atoms described are any hydroxyl's O, the nearest metal to any H on metal and, where electrons are trapped, the nearby metal or pair of metals whose spheres gain most s electrons in r²SCAN. Beside an H, those must also match the metals that hold the electrons in our DFT code. If that leaves no O or no metal, the most changed one is added, which is that within 4 Å whose 1s level the defect moves most, up or down. In, Ga and Zn count as bonded to O within 2.65, 2.35 and 2.5 Å, and to H within 2.45, 2.2 and 2.25, and H to O within 1.3.", "film's_making": "The film is modelled by 8 cubic, periodic and stoichiometric cells of 168 atoms, with no surface and no hydrogen of their own. A learned potential cooled each from a melt, at 10 K/ps from 1,900 to 700 K, at no pressure. r²SCAN relaxed the cells to zero pressure, though a cube keeps a shear stress of about 1 GPa, and aged them: it put a vacancy (neutral, and +2) or a proton at each O, or a hydride beside each metal atom, relaxed, undid that and relaxed again, and kept any form that was over 0.04 eV lower with no O–O or metal–metal bond. A wider search can still find lower ones. A sputtered or ALD film isn't made so, and its structure may differ.", "known_errors": "An initial-state shift can have the wrong sign beside a defect: in our first 450 or so defects, r²SCAN's hole added 0.4 to 1.0 eV at a hydroxyl, and took 0.3 to 1.0 eV from a metal with trapped electrons, 0.2 ± 0.1 from a hydride's metal and 0.1 ± 0.2 from an O beside a vacancy. Beside a charged defect that was alone, with no free carriers, the shifts would be roughly 0.2 eV higher for each positive charge and lower for each negative one, which can be 100% of them, and that isn't added. The few drawn atoms leave the zero of the shifts with a hole unsure by about 0.04 eV, or 8% of a shift of 0.5 eV. In five defects' cells, a cutoff of 600 eV or four k-points moved r²SCAN's shifts by at most 0.01 eV, or 2% of their mean size. Between gases, such shifts were within about 5% of those of PySCF with all electrons, though each metal had only two or three gases. No larger cell was tried, and no second code has repeated a film.", "lab_check": "Against hydroxyls' measured O 1s shifts in eight crystalline hydroxides and oxyhydroxides, r²SCAN's were 14% (0.16 eV) off on average, mostly too small, which passes our bar of 25%. LAK's and HSE06's were 12% off. In amorphous InGaZnO₄, ZnGa₂O₄ and ZnAl₂O₄, seven separations of O 1s from a metal's line, less the same in that metal's own oxide, were 92% (0.23 eV) off in r²SCAN, which misses that bar, though the sources themselves scatter by 0.1 to 0.3 eV. The shifts of metal–metal bonds in GaSe and InSe had the right sign and were 33% too small, but are too few for a test. No shift at a vacancy or a hydride was checked.", "series": "XPS shifts: single H atoms in oxygen vacancies in amorphous Ga–Zn oxide (Ga:Zn = 2:1)", "cell": {"name": "cell 2, site 126", "atoms_with_no_defect": "Ga48 Zn24 O96", "side_Å": 12.77, "film's_density_g/cm³": 5.08}, "charge": "−1", "hydrogen_is": "H on metal", "metals_about_the_vacant_site_in_the_perfect_film": "Ga2Zn2", "atoms_within_4_Å_of_the_defect_or_described_below,_by_their_numbers_in_this_cell,_xyz_in_Å": "the vacant site: -0.31 2.48 -1.60; H 167: 0.00 0.00 0.00; Ga 34: -1.06 2.94 -2.23; Ga 24: -0.69 1.62 -0.15; Zn 54: 1.52 -0.44 0.73; O 140: -0.59 4.64 -1.38; O 93: -0.12 3.02 -3.94; Ga 8: -0.45 -1.86 -1.52; O 136: 0.64 2.04 1.20; Zn 71: 1.96 3.42 -1.97; O 83: 0.06 -0.38 -2.47; O 122: -2.42 0.90 0.34; O 144: -1.72 -2.05 -0.07; O 121: 0.84 -1.87 1.92; O 127: 2.70 -0.61 -0.77; O 74: -2.55 2.84 -3.41; Ga 20: -2.64 -0.80 0.94; O 149: -1.66 3.25 1.03; Zn 63: 1.98 -0.03 -2.42; O 82: 2.46 1.85 -3.06; Ga 16: -1.34 4.86 0.28; O 131: 0.81 -3.05 -0.82; Zn 53: 1.13 1.63 -4.58; O 88: 1.63 4.89 -3.13; O 106: 3.09 0.68 1.53; O 124: 2.78 3.51 -0.26; O 80: -3.63 3.45 -0.94; Ga 0: 2.41 2.40 1.13; Ga 43: 0.66 -3.41 0.95; O 159: -2.12 -1.14 2.71; Zn 52: 0.29 6.09 -2.27; Ga 19: -0.37 -1.64 3.34; Ga 38: -3.45 2.53 0.62; Zn 70: -0.34 2.76 2.67; Ga 46: -1.65 3.35 -5.13", "about_this_form": ["A wider search in r²SCAN has since found a lower form at this site and charge.", "Its H is bonded as at charge +1, and metals nearby trap the two further electrons. Except in Ga-rich films with no In, such forms nearly always lie over their site's form at +1 in HSE06, even with the Fermi level at the conduction edge.", "The film doesn't go back once this defect is undone, so its changes include a lasting rearrangement."], "atoms": [{"line": "O 1s of atom 80", "is": "the most changed O within 4 Å", "neighbours_(and_how_many_O_each_metal_has)": "Ga at 1.79 Å (4 O), Ga at 1.82 Å (5 O)", "from_the_defect_Å": 3.53, "in_the_perfect_film": "Ga at 1.85 Å (4 O), Ga at 1.87 Å (5 O), Ga at 2.20 Å (6 O)", "moved_from_there_Å": 0.43, "initial-state_shift_in_r²SCAN_eV": -0.98, "of_which_the_change_from_the_perfect_film_eV": -0.75, "shift_with_the_hole_eV": {"r²SCAN": -1.0, "LAK": -0.97, "HSE06": -1.03}}, {"line": "Zn 2p of atom 54", "is": "the nearest metal to an H on metal", "neighbours": "O at 1.92, 1.98 and 2.08 Å; H at 1.75 Å; nearest metal Zn at 2.95 Å", "from_the_defect_Å": 1.75, "in_the_perfect_film": "O at 2.01, 2.02, 2.02 and 2.04 Å; nearest metal Zn at 2.89 Å", "moved_from_there_Å": 0.36, "initial-state_shift_in_r²SCAN_eV": 0.37, "of_which_the_change_from_the_perfect_film_eV": 0.0, "shift_with_the_hole_eV": {"r²SCAN": 0.05, "LAK": 0.01, "HSE06": 0.05}}, {"line": "Ga 2p of atom 34", "is": "a metal with a share of the trapped electrons", "neighbours": "O at 1.90, 1.95 and 1.95 Å; nearest metal Ga at 2.50 Å", "from_the_defect_Å": 1.09, "in_the_perfect_film": "O at 1.90, 1.93, 1.94, 1.97, 2.20 and 2.20 Å; nearest metal Ga at 2.86 Å", "moved_from_there_Å": 0.88, "s_electrons_gained_in_r²SCAN": 0.16, "initial-state_shift_in_r²SCAN_eV": 0.11, "of_which_the_change_from_the_perfect_film_eV": 0.42, "shift_with_the_hole_eV": {"r²SCAN": -0.38, "LAK": -0.36, "HSE06": -0.39}}, {"line": "Ga 2p of atom 24", "is": "a metal with a share of the trapped electrons", "neighbours": "O at 1.94, 1.94 and 2.23 Å; H at 1.76 Å; nearest metal Ga at 2.50 Å", "from_the_defect_Å": 1.74, "in_the_perfect_film": "O at 1.80, 1.88, 1.88 and 1.90 Å; nearest metal Zn at 3.04 Å", "moved_from_there_Å": 0.29, "s_electrons_gained_in_r²SCAN": 0.1, "initial-state_shift_in_r²SCAN_eV": 0.17, "of_which_the_change_from_the_perfect_film_eV": 0.35, "shift_with_the_hole_eV": {"r²SCAN": -0.44, "LAK": -0.43, "HSE06": -0.45}}], "other_atoms_within_4_Å": {"columns": "the atom (and its neighbours), its distance from the defect in Å, its initial-state shift in r²SCAN, and the change in that from the perfect film, in eV", "rows": ["O 140 (Ga2Zn) 2.19 -0.01 0.27", "O 93 (Ga3Zn) 2.40 0.03 0.51", "Ga 8 (4 O) 2.44 -0.24 -0.26", "O 136 (Ga2Zn) 2.45 -0.12 -0.28", "Zn 71 (3 O, was 4 O) 2.48 0.73 0.98", "O 83 (GaZn2, was Ga2Zn2) 2.51 -0.67 -0.73", "O 122 (Ga3) 2.60 0.07 -0.35", "O 144 (Ga3) 2.67 0.46 0.02", "O 121 (Ga2Zn) 2.81 0.32 -0.16", "O 127 (Zn3, was GaZn3) 2.87 -1.18 -0.56", "O 74 (Ga3) 2.91 -0.22 0.41", "Ga 20 (4 O) 2.91 0.14 -0.11", "O 149 (Ga3Zn, was Ga2Zn) 3.06 -0.39 -0.07", "Zn 63 (4 O, was 5 O) 3.13 -0.49 -0.07", "O 82 (GaZn3) 3.19 0.22 0.51", "Ga 16 (4 O) 3.21 -0.16 0.09", "O 131 (Ga2Zn) 3.26 -0.04 -0.12", "Zn 53 (4 O) 3.41 0.06 0.08", "O 88 (GaZn3) 3.45 -0.40 0.33", "O 106 (Ga2Zn2) 3.51 -0.08 -0.25", "O 124 (GaZn2) 3.52 0.20 0.20", "Ga 0 (4 O) 3.58 -0.24 -0.19", "Ga 43 (4 O) 3.60 0.11 -0.03", "O 159 (Ga3) 3.62 0.34 -0.07", "Zn 52 (4 O) 3.72 0.22 0.15", "Ga 19 (4 O) 3.74 -0.16 -0.20", "Ga 38 (5 O) 3.85 -0.48 -0.45", "Zn 70 (4 O) 3.85 0.01 0.10", "Ga 46 (5 O) 3.87 -0.29 0.14"]}, "initial-state_shifts_in_r²SCAN_of_the_cell's_95_O": {"mean_change_from_the_perfect_film_of_the_17_within_4_Å_eV": -0.06, "greatest_eV": {"here": 0.95, "at_the_same_sites_in_the_perfect_film": 0.93}, "number_over_+0.8_eV": {"here": 4, "at_the_same_sites_in_the_perfect_film": 3}}, "rough_addition_to_the_shifts_beside_the_defect_if_it_were_alone,_with_no_background_or_free_carriers,_as_a_point_charge_in_the_film's_calculated_static_permittivity_eV": -0.25, "mean_seconds_for_one_hole_on_16_vCPUs,_with_the_last_two_starting_from_r²SCAN's_orbitals": {"the start in PBEsol": 240, "r²SCAN": 326, "LAK": 374, "HSE06": 2804}, "run_times": ["r²SCAN ground state, with core levels and field gradients, in VASP, 2 runs (168 atoms): 451 to 551 s each on 16 vCPUs (AMD EPYC, Intel Xeon).", "single points with a core hole in r²SCAN, then LAK, then HSE06, in VASP, 4 runs (168 atoms): 3,516 to 4,049 s each on 16 vCPUs (AMD EPYC, Intel Xeon).", "LAK ground state, with core levels and field gradients, in VASP (168 atoms): 726 s on 16 vCPUs (AMD EPYC).", "HSE06 ground state, with core levels and field gradients, in VASP (168 atoms): 3,652 s on 16 vCPUs (AMD EPYC)."]}